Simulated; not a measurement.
{"formula": "FeSn2F11", "space_group": "Ibam", "property": "altermagnetism and spin splitting", "method": {"name": "r²SCAN+U (U = 2.5 eV on Fe)", "program": "dft", "known_error": "Its classing of a given order agreed with a second analysis for all 137 antiferromagnets in our tests, so it is as sure as the calculated order and structure."}, "notes": ["The values leave out spin–orbit coupling.", "The remaining notes are on the crystal's structure and ground state.", "In our tests on five chlorides and bromides, the gap in r²SCAN with a U was up to 1.5 eV too narrow. We have tested no fluoride, whose gap may be several eV too narrow.", "r²SCAN+U can choose the wrong magnetic order, or give one to a crystal that really has none."], "values": {"is_altermagnet": false, "largest_spin_moment_within_a_sphere_μB": 4.09}, "structure": {"cell": {"a": 7.634, "b": 9.463, "c": 10.013}, "sites": [["Fe", "4a", 0, 0, 0.25], ["Sn", "8j", 0.1278, 0.3105, 0], ["F", "4d", 0.5, 0, 0], ["F", "8j", 0.136, 0.7133, 0], ["F", "16k", 0.0819, 0.143, 0.1303], ["F", "16k", 0.2366, 0.4026, 0.1539]], "relaxed_in": "r²SCAN+U (U = 2.5 eV on Fe)", "starting_structure": "a calculated one from the Alexandria database"}, "ground_state": {"method": "r²SCAN+U", "program": "dft", "energy_above_hull_meV_per_atom": 99, "magnetic_order": "antiferromagnetic"}, "notes_on_the_results": {"notes": ["In the calculated order, spins are opposed in all of the Fe–Fe pairs at 5.01 Å and in all at 6.08 Å. The real crystal's pattern can be another.", "It isn't an altermagnet, since an inversion takes one spin's atoms to the other's, which makes the two spins' bands the same at every k-point. None of the orders that were searched is one."]}}